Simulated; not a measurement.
{"conductor": "Mo (bcc)", "space_group": "Im-3m (229)", "shape": "a free-standing (100) film", "atoms_in_the_bare_cut's_repeat": "Mo6", "nominal_thickness_nm_at_r²SCAN's_lattice": 0.95, "series": ["The (100) films of Mo (bcc)"], "about": "The ballistic conductance counts the channels that are open along the current, with the atoms at rest. It's the most that this perfect periodic structure could pass, with ideal contacts, and isn't a resistivity: a real line conducts far less once it's longer than a mean free path, and roughness can scatter its surface's states most.", "method": "Plane-wave PAW DFT in VASP, in r²SCAN, PBEsol, RPBE and PBEsol+SOC, at 450 eV, with the datasets Mo_pv, about 15 Å of vacuum and no dipole correction. The structure is r²SCAN's, and in PBEsol and RPBE it's scaled evenly to that method's own bulk volume, without being relaxed again. PBEsol+SOC adds spin–orbit coupling to PBEsol's converged potential, without further self-consistency. The self-consistent run, which gives the work function, has a Gaussian smearing of 0.06 eV, and k-points that span 60 Å or more. In its fixed potential we took the bands and their slopes at 848 k-points in r²SCAN, on a mesh that is 3 times as fine near the Fermi level. Our own script then continued each level linearly across its cell of that mesh, found the chemical potential at 300 K, and averaged the number of open channels over the electrons' energies. The bulk's values are calculated likewise, along the same direction. The nominal thickness is that of a layer that holds the conductor's atoms at the bulk's mean volume for an atom. The excess energy is at 0 K, over as much of the bulk crystal as its atoms make. 1 fΩ m² is 10⁻¹⁵ Ω m², and one quantum is 77.5 µS.", "structure_found_by": "It's a flat cut through the crystal. It keeps r²SCAN's bulk lattice along its plane, in the shortest repeat. PBEsol relaxed all its atoms, both as cut and from a shaken start with no symmetry. The shaken one ended no lower, to within 4 meV, so r²SCAN then relaxed the other. Longer repeats and other packings weren't searched, so it needn't be the lowest form, and a real film might reconstruct or break up. r²SCAN's relaxation has 0.1 eV of smearing, and k-points that span 40 Å or more. With those it also tried a start with parallel moments and one with mixed signs. No moment of 0.1 μB stayed that lowers the cell by 3 meV, so the final runs start with no spin.", "tests": "Our sums gave free electrons' exact conductance within 1% in one, two and three dimensions, but they can miscount at a node or a small gap, usually upwards, unless the mesh there is very fine. Several metals' bulk conductances are within about 1% of those that a second code, our DFT code, gave by another method, and CoSi's and CuAl2's within 3%. A finer mesh moved most tested bulks' by at most about 1%. In seven films, of Cu, Ru, Mo, NiAl, MoP, CoSi and NbAs, a cutoff of 600 eV, 5 Å more vacuum, denser k-points or a finer mesh for the bands moved r²SCAN's conductance by at most 1.1%, its excess energy by 0.4% and its work function by 0.03 eV (0.7%). ", "lab_check": "The conductance hasn't been checked against measurements. The work functions missed our check, on 24 clean faces of ten elements, in films of 1.5 nm or more, against Derry, Kern and Worth's recommended values (as arXiv:1902.07811 quotes them). On average r²SCAN's were 0.28 eV (5.9%) off, PBEsol's 0.20 eV (4.2%) and RPBE's 0.41 eV (8.7%), mostly too low, where our mark was 5%. Their changes between faces were 38 to 43% off, against a mark of 35%, though about 89% had the right sign.", "results": {"r²SCAN": {"ballistic_conductance_along": {"[001]": {"in_quanta_of_2e2_over_h_per_nm_of_width": 11.4, "per_area_of_the_cross_section_per_fOhm_m2": 0.935, "the_bulk's_per_fOhm_m2": 1.23, "over_the_bulk's": 0.76, "quanta_with_the_chemical_potential_shifted_by_eV": {"-0.2": 14.6, "-0.1": 13.1, "+0.1": 11.0, "+0.2": 9.12}, "conductivity_over_the_bulk's_if_all_states_had_one_lifetime": 0.419}, "[011]": {"in_quanta_of_2e2_over_h_per_nm_of_width": 11.0, "per_area_of_the_cross_section_per_fOhm_m2": 0.9, "the_bulk's_per_fOhm_m2": 1.15, "over_the_bulk's": 0.782, "quanta_with_the_chemical_potential_shifted_by_eV": {"-0.2": 13.9, "-0.1": 12.5, "+0.1": 10.9, "+0.2": 8.86}, "conductivity_over_the_bulk's_if_all_states_had_one_lifetime": 0.419}}, "density_of_states_at_the_chemical_potential_per_eV_and_atom_of_the_conductor": 0.772, "the_bulk's_density_of_states": 0.543, "work_function_eV": 3.73, "excess_energy_eV_per_atom": 0.715, "excess_energy_per_nominal_surface_J_m2": 3.45}, "PBEsol": {"lengths_scaled_by": 0.992, "ballistic_conductance_along": {"[001]": {"in_quanta_of_2e2_over_h_per_nm_of_width": 11.7, "per_area_of_the_cross_section_per_fOhm_m2": 0.965, "the_bulk's_per_fOhm_m2": 1.31, "over_the_bulk's": 0.735, "quanta_with_the_chemical_potential_shifted_by_eV": {"-0.2": 14.9, "-0.1": 14.5, "+0.1": 11.1, "+0.2": 9.36}, "conductivity_over_the_bulk's_if_all_states_had_one_lifetime": 0.402}, "[011]": {"in_quanta_of_2e2_over_h_per_nm_of_width": 11.6, "per_area_of_the_cross_section_per_fOhm_m2": 0.954, "the_bulk's_per_fOhm_m2": 1.23, "over_the_bulk's": 0.773, "quanta_with_the_chemical_potential_shifted_by_eV": {"-0.2": 14.1, "-0.1": 13.8, "+0.1": 11.3, "+0.2": 9.29}, "conductivity_over_the_bulk's_if_all_states_had_one_lifetime": 0.402}}, "density_of_states_at_the_chemical_potential_per_eV_and_atom_of_the_conductor": 0.859, "the_bulk's_density_of_states": 0.584, "work_function_eV": 3.95, "excess_energy_eV_per_atom": 0.721, "excess_energy_per_nominal_surface_J_m2": 3.54}, "RPBE": {"lengths_scaled_by": 1.0062, "ballistic_conductance_along": {"[001]": {"in_quanta_of_2e2_over_h_per_nm_of_width": 11.3, "per_area_of_the_cross_section_per_fOhm_m2": 0.923, "the_bulk's_per_fOhm_m2": 1.25, "over_the_bulk's": 0.741, "quanta_with_the_chemical_potential_shifted_by_eV": {"-0.2": 14.3, "-0.1": 13.9, "+0.1": 10.8, "+0.2": 9.04}, "conductivity_over_the_bulk's_if_all_states_had_one_lifetime": 0.41}, "[011]": {"in_quanta_of_2e2_over_h_per_nm_of_width": 11.1, "per_area_of_the_cross_section_per_fOhm_m2": 0.904, "the_bulk's_per_fOhm_m2": 1.17, "over_the_bulk's": 0.774, "quanta_with_the_chemical_potential_shifted_by_eV": {"-0.2": 13.6, "-0.1": 13.2, "+0.1": 10.9, "+0.2": 8.89}, "conductivity_over_the_bulk's_if_all_states_had_one_lifetime": 0.41}}, "density_of_states_at_the_chemical_potential_per_eV_and_atom_of_the_conductor": 0.86, "the_bulk's_density_of_states": 0.602, "work_function_eV": 3.63, "excess_energy_eV_per_atom": 0.625, "excess_energy_per_nominal_surface_J_m2": 2.98}, "PBEsol+SOC": {"lengths_scaled_by": 0.992, "ballistic_conductance_along": {"[001]": {"in_quanta_of_2e2_over_h_per_nm_of_width": 11.2, "per_area_of_the_cross_section_per_fOhm_m2": 0.926, "the_bulk's_per_fOhm_m2": 1.3, "over_the_bulk's": 0.715, "quanta_with_the_chemical_potential_shifted_by_eV": {"-0.2": 13.7, "-0.1": 14.1, "+0.1": 10.5, "+0.2": 9.01}, "conductivity_over_the_bulk's_if_all_states_had_one_lifetime": 0.384}, "[011]": {"in_quanta_of_2e2_over_h_per_nm_of_width": 11.2, "per_area_of_the_cross_section_per_fOhm_m2": 0.923, "the_bulk's_per_fOhm_m2": 1.22, "over_the_bulk's": 0.755, "quanta_with_the_chemical_potential_shifted_by_eV": {"-0.2": 13.0, "-0.1": 13.5, "+0.1": 10.9, "+0.2": 9.03}, "conductivity_over_the_bulk's_if_all_states_had_one_lifetime": 0.384}}, "density_of_states_at_the_chemical_potential_per_eV_and_atom_of_the_conductor": 0.865, "the_bulk's_density_of_states": 0.583}}, "agreement_on_the_conductance_per_area": {"[001]": {"range_across_methods_as_percent_of_their_mean": 4, "it_is": "below the bulk's in every method"}, "[011]": {"range_across_methods_as_percent_of_their_mean": 6, "it_is": "below the bulk's in every method"}}, "inside_the_film": {"about": "In r²SCAN. The shares of the conductance along [001] weigh each state by its projections on the atoms' spheres, which favour d orbitals.", "layers": 6, "spacings_of_the_top_layers_in_the_bulk_and_here_A": [[1.577, 1.361], [1.577, 1.667], [1.577, 1.495]], "percent_of_the_conductance_by_layer_from_the_top": [["Mo", 31.2], ["Mo", 7.7], ["Mo", 11.1], ["Mo", 11.1], ["Mo", 7.7], ["Mo", 31.2]]}, "structure_in_r²SCAN": {"repeat_A": [[3.1541, 0.0, 0.0], [0.0, 3.1541, 0.0]], "currents'_directions": {"[001]": [1.0, 0.0, 0.0], "[011]": [0.707, -0.707, 0.0]}, "atoms_A": [["Mo", 1.577, 1.577, 7.674], ["Mo", 0.0, 0.0, 9.035], ["Mo", 1.577, 1.577, 10.703], ["Mo", 0.0, 0.0, 12.197], ["Mo", 1.577, 1.577, 13.865], ["Mo", 0.0, 0.0, 15.226]]}, "run_times": ["r²SCAN relaxation of a bulk crystal, in VASP, 2 runs (1 atoms): 13 to 24 s each on 16 vCPUs (AMD EPYC).", "r²SCAN bands of a bulk crystal, in VASP (1 atoms): 185 s on 16 vCPUs (AMD EPYC).", "PBEsol relaxation of a bulk crystal, in VASP, 2 runs (1 atoms): 6 to 12 s each on 16 vCPUs (AMD EPYC).", "PBEsol bands of a bulk crystal, in VASP (1 atoms): 104 s on 16 vCPUs (AMD EPYC).", "RPBE relaxation of a bulk crystal, in VASP, 2 runs (1 atoms): 9 to 10 s each on 16 vCPUs (AMD EPYC).", "RPBE bands of a bulk crystal, in VASP (1 atoms): 79 s on 16 vCPUs (AMD EPYC).", "PBEsol bands with spin–orbit coupling of a bulk crystal, in VASP (1 atoms): 336 s on 16 vCPUs (AMD EPYC).", "PBEsol relaxation of a film, in VASP, 2 runs (6 atoms): 79 to 304 s each on 16 vCPUs (AMD EPYC).", "r²SCAN relaxation of a film, in VASP (6 atoms): 217 s on 16 vCPUs (AMD EPYC).", "r²SCAN single point of a film, in VASP, 2 runs (6 atoms): 647 to 1,109 s each on 16 vCPUs (AMD EPYC, Intel Xeon).", "r²SCAN bands of a film, in VASP (6 atoms): 1,796 s on 16 vCPUs (Intel Xeon).", "r²SCAN single point of a bulk crystal, in VASP (1 atoms): 25 s on 16 vCPUs (Intel Xeon).", "PBEsol bands of a film, in VASP (6 atoms): 844 s on 16 vCPUs (Intel Xeon).", "PBEsol single point of a bulk crystal, in VASP (1 atoms): 27 s on 16 vCPUs (Intel Xeon).", "RPBE bands of a film, in VASP (6 atoms): 838 s on 16 vCPUs (AMD EPYC).", "RPBE single point of a bulk crystal, in VASP (1 atoms): 15 s on 16 vCPUs (AMD EPYC).", "PBEsol bands with spin–orbit coupling of a film, in VASP (6 atoms): 3,355 s on 16 vCPUs (AMD EPYC)."]}